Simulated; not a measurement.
{"formula": "Sc2CrF8", "space_group": "C2/m", "property": "magnetocrystalline anisotropy and orbital moments", "method": {"name": "r²SCAN with spin–orbit coupling, in the projected form, by second variation", "program": "dft", "known_error": "Our tests hardly cover such a crystal, and so don't give its error. r²SCAN has no unique form for spins that can tilt. On 60 random magnets with small cells, in the DFT code but with older PAW data and coarser k-meshes, the spin–orbit part in its multicollinear form, which we trust less, differed from the projected form's by a median of 21%, and had the other sign for 6. In the projected form, second variation came within 10% of self-consistent runs for 56 of the 58 of those that had both."}, "notes": ["These values belong to the calculated collinear order, which may well not be the real one, and another order would have others.", "The anisotropy field is 2K/M, the magnetic hardness is √(K/μ₀M²), and the bound on the energy product is for a coercivity as large as that field.", "The anisotropy is for 0 K, and includes the dipolar energy. We haven't tested the orbital moments against measurements.", "The remaining notes are on the crystal's structure and ground state.", "In our tests on five chlorides and bromides, the gap in r²SCAN with a U was up to 1.5 eV too narrow. We have tested no fluoride, whose gap may be several eV too narrow.", "r²SCAN+U can choose the wrong magnetic order, or give one to a crystal that really has none."], "caution": "Some of these results are doubtful; see the notes after them.", "structure": {"cell": {"a": 8.572, "b": 6.481, "c": 5.165, "beta": 102.71}, "sites": [["Sc", "4i", 0.3191, 0, 0.5637], ["Cr", "2a", 0, 0, 0], ["F", "4i", 0.1684, 0, 0.8057], ["F", "4i", 0.4399, 0, 0.2612], ["F", "8j", 0.1478, 0.1926, 0.3108]], "relaxed_in": "r²SCAN+U (U = 1 eV on Cr)", "starting_structure": "a calculated one from the Alexandria database"}, "values": {"anisotropy_constant_MJ_per_m3": 0.17, "anisotropy_energy_meV_per_magnetic_atom": 0.15, "easy_axis": "b", "hard_axis": "[−0.86 0 1]", "direction_is_clear_of_the_known_error": null, "anisotropy_field_T": 1.3, "magnetic_hardness_parameter": 1.4, "bound_on_the_energy_product_kJ_per_m3": 22, "spin_magnetisation_T": 0.33, "orbital_moments_μB": {"spins along b": {"Cr": -0.032}, "spins along [0.48 0 1]": {"Cr": -0.023}}}, "ground_state": {"method": "r²SCAN+U", "program": "dft", "energy_above_hull_meV_per_atom": 37, "magnetic_order": "ferromagnetic", "kind_of_order_is_decided_in_this_method": false}, "notes_on_the_results": {"notes": ["These values may be far off, even in sign, since it is an insulator whose Cr has 4 of one spin's d orbitals, and none of the other's, over 80% full.", "Spin–orbit coupling is added to the collinear state by second variation. In r²SCAN the spin moments within atomic spheres are Cr 3.07 μB. This calculation leaves out the U, so its moments and gap differ from the ground state's. Without spin–orbit coupling, and on a rough k-mesh, the gap is about 1.3 eV.", "The easiest direction comes out as b. Spins along [0.48 0 1] cost 0.150 meV per magnetic atom more, and along [−0.86 0 1], the hardest, 0.520. The barrier between the first two is K = 0.172 MJ/m³. In our tests on insulators semilocal functionals have missed by as much as this K, so which direction is easiest is in some doubt.", "In meV per magnetic atom, the energy along [0.48 0 1] less that along b is made of +0.156 from spin–orbit coupling in second variation and −0.005 from the dipolar fields between the atoms (without a sample's shape). Half the change in each element's spin–orbit energy is Sc +0.000, Cr +0.157, F −0.001. That splits what two elements cause together equally between them, and would add up to the first part if second order were exact.", "Orbital moments are means over a site's atoms, projected on orthogonalised (Löwdin) atomic orbitals, in second variation, and positive where parallel to the atom's spin.", "The dipolar part is summed over the spin density of the run without spin–orbit coupling. It leaves out each atom's field on itself, taking an atom to be all the points that lie nearest to it. With touching spheres as the atoms, it would be +0.015 meV per magnetic atom, in place of −0.005.", "In its projected form, r²SCAN sees the spin density only along the direction that is being tested, so a tilt of the spins away from that direction has no exchange field.", "The finest k-mesh has 600 points, with a smearing of 0.05 eV. The directions are compared by their free energies at that smearing. The PAW data and the cutoff, of 627 eV, are the defaults of the DFT code.", "The remaining notes are on the crystal's structure and ground state.", "The lowest calculated mixture of competing phases rests on the fitted energy of Cr, with which that metal's compounds are usually off by 0.1 eV for each of its atoms, and seldom by over 0.3. Alloys and other metal-rich compounds of Cr are left out in r²SCAN+U, and one of them might lower the mixture.", "The magnetic order is undecided, since the lowest states are too close to rank with confidence.", "The gap depends on the order: in r²SCAN+U and on the same k-points, another state, with opposed spins and no net moment, has a gap that is 0.26 eV wider."]}, "run_times": {"this_property": ["r²SCAN single point (11 atoms, 75 k-points, spin-polarised): 10 s on 4 vCPUs (Intel Xeon).", "NumPy and SciPy, dipolar sum over the spin density: 5 s on 4 vCPUs (Intel Xeon).", "r²SCAN single point with force-theorem magnetic anisotropy, continued from the converged state (11 atoms, 75 k-points, 600-point k-mesh for the non-self-consistent bands, spin-polarised): 88 s on 4 vCPUs (Intel Xeon).", "Together these used 6.9 vCPU-minutes."]}}